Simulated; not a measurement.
{"formula": "LaRuGe3", "space_group": "I4mm", "property": "Bader charges", "method": {"name": "r²SCAN, with Bader's analysis of the density", "program": "our DFT code", "known_error": "In our tests on over 100 crystals, our DFT code's and VASP's mean charges of an element differed by 0.01 e in the median, and by about 0.3 e at most, in perchlorates, where our DFT code's match a calculation with all the electrons."}, "notes": ["Sites are numbered by element in the order of the structure's list, and are given only where an element's atoms differ by 0.05 e or more.", "A Bader charge is not an oxidation state: in a salt it's usually smaller, and in an alloy it also counts how the atoms share the space.", "Our own script averages the atoms' charges, and gives any maximum of the density on a bond between two like atoms of a non-metal or metalloid to those atoms.", "Electrons between the atoms, as in an electride, count as an atom's unless the density has a maximum there."], "caution": "The crystal's structure or ground state is in some doubt; see the notes after the results.", "values": {"mean_charges_e": {"La": 1.56, "Ru": -0.79, "Ge": -0.26}, "charges_of_unlike_sites_e": {"Ge1": -0.46, "Ge2": -0.16}, "mean_basin_volumes_Å3": {"La": 21.7, "Ru": 20.2, "Ge": 19.3}}, "structure": {"cell": {"a": 4.431, "c": 10.153}, "sites": [["La", "2a", 0, 0, 0], ["Ru", "2a", 0, 0, 0.3395], ["Ge", "2a", 0, 0, 0.5731], ["Ge", "4b", 0, 0.5, 0.2393]], "relaxed_in": "r²SCAN", "starting_structure": "a calculated one from the Materials Project"}, "ground_state": {"method": "r²SCAN", "program": "our DFT code", "energy_above_hull_meV_per_atom": 0, "magnetic_order": "none"}, "notes_on_the_results": {"notes": ["The remaining notes are on the crystal's structure and ground state.", "Learned potentials relaxed some other structures of this formula and put them higher, and DFT didn't calculate them, so one may still be lower."]}, "run_times": {"this_property": ["Our DFT code, r²SCAN single point with Bader charges (5 atoms, 864 k-points): 23 s on 4 vCPUs (Intel Xeon)."]}}